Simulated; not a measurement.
{"formula": "Ta2NbIr", "space_group": "Fm-3m", "property": "Mössbauer parameters", "of": {"nucleus": "193Ir"}, "method": {"name": "r²SCAN", "program": "dft", "known_error": "In our tests its isomer shifts missed 7 measured ones by 0.12 mm/s on average, of a range of 2.5, but none was in an alloy."}, "notes": ["The parameters are for atoms at rest. They are calculated with harder PAW data than usual. Velocities are for the γ ray of 73 keV.", "The isomer shift is against Ir metal, from the density at the nucleus by a straight line that is fitted to the measured shifts of 7 sites. So few sites make the known error itself unsure, and five of them are complex ions, which we calculated in salts of our own choice.", "The values leave out spin–orbit coupling."], "caution": "The crystal's structure or ground state is in some doubt; see the notes after the results.", "values": {"sites": {"Ir": {"isomer_shift_mm_per_s": 1.2, "quadrupole_splitting_mm_per_s": 0}}}, "structure": {"cell": {"a": 6.436}, "sites": [["Ta", "8c", 0.25, 0.25, 0.25], ["Nb", "4a", 0, 0, 0], ["Ir", "4b", 0.5, 0.5, 0.5]], "relaxed_in": "r²SCAN", "starting_structure": "a calculated one from the Materials Project"}, "ground_state": {"method": "r²SCAN", "program": "dft", "energy_above_hull_meV_per_atom": 80, "magnetic_order": "none"}, "notes_on_the_results": {"notes": ["By Löwdin's projections, Ir's d orbitals hold 7.77 electrons. These counts move charge from anions to cations, so they compare only between sites with like neighbours, and to about 0.03 electron.", "The remaining notes are on the crystal's structure and ground state.", "The crystal lies 80 meV per atom above another structure of this formula, one from OQMD in space group Ama2."]}, "run_times": {"this_property": ["r²SCAN single point with electric field gradients, 2 runs (4 atoms, 800 eV cutoff): 45 s (18×18×18 k-mesh) and 95 s (25×25×25 k-mesh) on 4 vCPUs (AMD EPYC).", "r²SCAN single point (4 atoms, 15×15×15 k-mesh): 9 s on 4 vCPUs (AMD EPYC).", "Together these used 9.9 vCPU-minutes."]}}